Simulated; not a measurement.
{"formula": "K2ScUTe4", "space_group": "P2/m", "property": "Bader charges", "method": {"name": "r²SCAN+rVV10, with Bader's analysis of the density", "program": "our DFT code", "known_error": "In our tests on over 100 crystals, our DFT code's and VASP's mean charges of an element differed by 0.01 e in the median, and by about 0.3 e at most, in perchlorates, where our DFT code's match a calculation with all the electrons."}, "notes": ["A Bader charge is not an oxidation state: in a salt it's usually smaller, and in an alloy it also counts how the atoms share the space.", "Our own script averages the atoms' charges, and gives any maximum of the density on a bond between two like atoms of a non-metal or metalloid to those atoms.", "The values leave out spin–orbit coupling.", "The remaining notes are on the crystal's structure and ground state.", "A partly filled 5f shell has several states in r²SCAN, and a calculation can end in one that is up to 0.1 eV per atom above the lowest, with another gap and another ranking of the magnetic orders.", "The ground state's moments on uranium are the spins alone, without the orbital moments that spin–orbit coupling brings. The real moments on uranium, and their order, may be quite different, or they may vanish.", "With spin–orbit coupling a gap in r²SCAN+rVV10 is usually too narrow, so it needn't be nearer the real one than the gap without.", "r²SCAN+rVV10 can choose the wrong magnetic order, or give one to a crystal that really has none."], "caution": "The crystal's structure or ground state is in some doubt; see the notes after the results.", "values": {"mean_charges_e": {"K": 0.79, "Sc": 1.72, "U": 1.7, "Te": -1.25}, "mean_basin_volumes_Å3": {"K": 22.3, "Sc": 12.5, "U": 24.2, "Te": 48.8}}, "structure": {"cell": {"a": 7.707, "b": 4.432, "c": 8.486, "beta": 107.44}, "sites": [["K", "1a", 0, 0, 0], ["K", "1e", 0.5, 0.5, 0], ["Sc", "1f", 0, 0.5, 0.5], ["U", "1g", 0.5, 0, 0.5], ["Te", "2m", 0.2195, 0, 0.7044], ["Te", "2n", 0.2455, 0.5, 0.2868]], "relaxed_in": "r²SCAN+rVV10", "starting_structure": "a calculated one from the Alexandria database"}, "ground_state": {"method": "r²SCAN+rVV10", "program": "our DFT code", "energy_above_hull_meV_per_atom": 17, "magnetic_order": "antiferromagnetic"}, "notes_on_the_results": {"notes": ["The remaining notes are on the crystal's structure and ground state.", "In r²SCAN+rVV10, a gap as narrow as this crystal's is often half the real one, or less."]}, "run_times": {"this_property": ["Our DFT code, r²SCAN+rVV10 single point with Bader charges (16 atoms, 160 k-points, spin-polarised): 12 min on 16 vCPUs (Intel Xeon)."]}}